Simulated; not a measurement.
{"formula": "CdZr4(PO4)6", "space_group": "R-3", "property": "large polarons", "method": {"name": "r²SCAN, by Fröhlich's model and Feynman's solution of it, from the band masses, the Born charges and the vibrations at Γ", "program": "dft", "known_error": "In our tests on six simple semiconductors and halides, the electrons' coupling lay within 20% of the value that follows from measurements in five (listed by Devreese, arXiv:cond-mat/0004497) and was half of it in CuCl (whose measured phonon we took from memory), and holes, edges of d or f bands and compounds of Pb, Bi or Po weren't tested."}, "notes": ["Masses are in electron masses, at the polar phonons' energy from each band edge, and α is the Fröhlich coupling. The model leaves out short-range forces, which can trap a carrier whatever its α.", "Here k is in the reciprocal vectors of the cell that is given.", "The remaining notes are on the crystal's structure and ground state.", "The gap in r²SCAN is typically 20 to 30% too narrow, by our tests."], "caution": "Some of these results are doubtful; see the notes after them.", "structure": {"cell": {"a": 8.901, "c": 22.205}, "sites": [["Cd", "3a", 0, 0, 0], ["Zr", "6c", 0, 0, 0.1479], ["Zr", "6c", 0, 0, 0.3643], ["P", "18f", 0.0113, 0.2936, 0.7463], ["O", "18f", 0.0123, 0.1974, 0.8037], ["O", "18f", 0.0259, 0.202, 0.6909], ["O", "18f", 0.028, 0.208, 0.4133], ["O", "18f", 0.0245, 0.8379, 0.9196]], "relaxed_in": "r²SCAN", "starting_structure": "a calculated one from the Materials Project"}, "values": {"electron_frohlich_coupling": null, "electron_polaron_binding_meV": null, "electron_polaron_mass_m_e": null, "hole_frohlich_coupling": 5.65, "hole_polaron_binding_meV": null, "hole_polaron_mass_m_e": null, "mean_longitudinal_polar_phonon_meV": 74}, "ground_state": {"method": "r²SCAN", "program": "dft", "energy_above_hull_meV_per_atom": 0, "magnetic_order": "none"}, "notes_on_the_results": {"notes": ["ε∞ is 2.94 and ε₀ is 9.07, and 1/ε∞ − 1/ε₀, as a mean over directions, is 0.230. The longitudinal polar modes that screen most lie between 45 and 149 meV. One mean stands for them only roughly.", "Electrons, at the zone-boundary point k = (0, 0.5, 1): the conductivity mass is 24, and α uses ⟨√m⟩² = 37. Summed over the polar modes, α is 19.97, and with a mean phonon of 74 meV the length √(ħ/2mω) is 1.2 Å. The polaron is bound by 3360 meV, and its mass is 120000. With the band's anisotropy, the coupling is taken to add to the polaron's mass as α = 23.02 would in a round band. By direction and band, the masses run from about 16 to 160 or more, so one mass stands for them only roughly. The polaron's binding and mass are unsure, since so strongly coupled a carrier may well trap itself and hop, which a large polaron's model doesn't describe. None of these numbers for the electrons counts as a value, since in r²SCAN another valley at a point near k = (0, 0, 0.83), or a flat stretch of the band, lies within 0.05 eV of their edge, and the model leaves that out.", "Holes, at Γ: the conductivity mass is 2.4, and α uses ⟨√m⟩² = 3.0. Summed over the polar modes, α is 5.65, and with a mean phonon of 74 meV the length √(ħ/2mω) is 4.1 Å. The polaron is bound by 466 meV, and its mass is 33. With the band's anisotropy, the coupling is taken to add to the polaron's mass as α = 6.91 would in a round band. By direction and band, the masses run from about 1.7 to 16 or more, so one mass stands for them only roughly. The polaron's binding and mass count as no value, since so strongly coupled a carrier may well trap itself and hop, which a large polaron's model doesn't describe."]}, "run_times": {"this_property": ["r²SCAN DFPT Γ-point phonons, permittivity and Born charges with their ground state (35 atoms, 25 k-points, further k-points of its own for the field's response): 51 s on 16 vCPUs (AMD EPYC).", "r²SCAN single point with band energies, 4 runs (35 atoms, 25 k-points): from 6 s (bands at 7 k-points) to 1.7 min (bands at 189 k-points) on 16 vCPUs, summing to 2.3 min.", "Together these used 50 vCPU-minutes."]}}